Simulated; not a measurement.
{"formula": "CaRhPdGe2", "space_group": "I-4m2", "property": "plasma frequency and Fermi velocity", "method": {"name": "r²SCAN", "program": "The DFT code and BoltzTraP2 26.3.1", "known_error": "In our tests on 28 metals, its plasma frequencies missed the measured ones by 13% in the median and were mostly too high, most of all in the magnets Fe and FeSn, at 1.7 and 2.6 times the measured."}, "notes": ["BoltzTraP2 interpolated the bands from 210 irreducible k-points. The sums over the Fermi surface are at 300 K, without spin–orbit coupling. The plasma frequency is Drude's, unscreened. All electrons are taken to have one mean free path λ, which isn't calculated. Correlations that make electrons heavier are left out."], "structure": {"cell": {"a": 4.178, "c": 10.411}, "sites": [["Ca", "2a", 0, 0, 0], ["Rh", "2c", 0, 0.5, 0.25], ["Pd", "2d", 0, 0.5, 0.75], ["Ge", "4e", 0, 0, 0.3773]], "relaxed_in": "r²SCAN", "starting_structure": "a calculated one from the Alexandria database"}, "values": {"plasma_frequency_eV": 4.26, "rms_fermi_velocity_1e5_m_per_s": 4.92, "resistivity_times_mean_free_path_1e-16_ohm_m2": 14.1, "lowest_plasma_frequency_eV": 4.2, "highest_plasma_frequency_eV": 4.36, "resistivity_times_mean_free_path_along_best_axis_1e-16_ohm_m2": 13.4, "resistivity_times_mean_free_path_along_worst_axis_1e-16_ohm_m2": 15.8}, "ground_state": {"method": "r²SCAN", "program": "dft", "energy_above_hull_meV_per_atom": 31, "magnetic_order": "none"}, "notes_on_the_results": {"notes": ["The plasma frequency is 4.20 eV in the ab plane and 4.36 along c, with a root mean square of 4.26. On their own k-mesh, these sums have 0.52 states per eV and atom at the Fermi level.", "The resistivity times λ is 13.4 × 10⁻¹⁶ Ω m² in the ab plane and 15.8 along c, with a harmonic mean of 14.1."]}, "run_times": {"this_property": ["r²SCAN single point with band energies, 3 runs (5 atoms, 512 k-points): from 13 s (bands at 89 k-points) to 38 s (bands at 320 k-points) on 4 vCPUs (AMD EPYC), summing to 73 s.", "BoltzTraP2, band interpolation and Boltzmann transport, 2 runs (5 atoms, 4 bands): 7 s (89 irreducible k-points) and 7 s (210 irreducible k-points) on 4 vCPUs (AMD EPYC).", "Together these used 5.8 vCPU-minutes."]}}